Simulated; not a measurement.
{"formula": "C18H8S6", "space_group": "P2_1/c", "property": "spin–orbit splittings at the band edges", "method": {"name": "r²SCAN with spin–orbit coupling", "program": "dft", "known_error": "In our tests on 11 semiconductors with no atom heavier than tellurium, r²SCAN's split-off energies were typically 5% under the measured ones (in Carrier and Wei, arXiv:cond-mat/0403409), while its gaps are usually too narrow, and its spin splittings have had only one test against measurement (Sakano et al., arXiv:1205.3005)."}, "notes": ["The bands, and so the gap, were made self-consistent with spin–orbit coupling, with no atom moved.", "The crystal has an inversion, which with time reversal keeps every level twofold, so no band's spins are split.", "Coordinates of k are in the reciprocal axes of the conventional cell."], "caution": "The crystal's structure or ground state is in some doubt; see the notes after the results.", "values": {"r²SCAN_gap_without_the_coupling_eV": 1.73, "r²SCAN_gap_with_the_coupling_eV": 1.73, "valence_top_at": "near k = (0.29, 0.33, −0.54)", "conduction_bottom_at": "zone-boundary point k = (0.5, 0.5, −0.5)", "valence_spin_splitting_meV": 0, "valence_spin_splitting_coefficient_α_eV_Å": 0, "conduction_spin_splitting_meV": 0, "conduction_spin_splitting_coefficient_α_eV_Å": 0}, "structure": {"cell": {"a": 6.167, "b": 4.706, "c": 27.428, "beta": 97.81}, "sites": [["C", "4e", 0.029, 0.1312, 0.3047], ["C", "4e", 0.0595, 0.5731, 0.8427], ["C", "4e", 0.1024, 0.5772, 0.4104], ["C", "4e", 0.121, 0.1171, 0.9496], ["C", "4e", 0.2112, 0.1538, 0.2816], ["C", "4e", 0.2668, 0.6992, 0.8491], ["C", "4e", 0.2926, 0.6043, 0.3882], ["C", "4e", 0.3269, 0.2387, 0.9582], ["C", "4e", 0.3998, 0.0613, 0.4959], ["H", "4e", -0.0081, 0.1705, 0.971], ["H", "4e", 0.1168, 0.7579, 0.2051], ["H", "4e", 0.2356, 0.2076, 0.7516], ["H", "4e", 0.2789, 0.0097, 0.52], ["S", "4e", 0.1073, 0.2043, 0.6164], ["S", "4e", 0.421, 0.5685, 0.8062], ["S", "4e", 0.4966, 0.112, 0.9168]], "relaxed_in": "r²SCAN+rVV10", "starting_structure": "a measured one from the Crystallography Open Database"}, "ground_state": {"method": "r²SCAN+rVV10", "program": "dft", "energy_above_hull_meV_per_atom": 227, "magnetic_order": "none"}, "notes_on_the_results": {"notes": ["Without the coupling, neither edge is a threefold level that lies clear of the other bands, so no split-off energy is given.", "The remaining notes are on the crystal's structure and ground state.", "In our tests on crystals of molecules, so narrow a gap in r²SCAN+rVV10 was typically 25 to 40% narrower than HSE06's, which may itself be too narrow."]}, "run_times": {"this_property": ["r²SCAN single point, 2 runs (64 atoms): 18 s (50 k-points) and 21 s (18 k-points) on 16 vCPUs (Intel Xeon).", "r²SCAN single point with band energies, 3 runs (64 atoms, 18 k-points): from 26 s (bands at 24 k-points) to 62 s (bands at 48 k-points) on 16 vCPUs (Intel Xeon), summing to 2.4 min.", "r²SCAN+SOC single point with band energies (64 atoms, 18 k-points, with a search for the band edges over many further k-points): 67 s on 16 vCPUs (Intel Xeon).", "Together these used 67 vCPU-minutes."]}}